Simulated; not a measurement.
{"formula": "Ga3AlSb4", "space_group": "P-43m", "property": "refractive index and optical absorption", "method": {"name": "r²SCAN+rVV10 by independent particles, moved to HSE06's gap, without excitons, local fields, phonons or spin–orbit coupling", "program": "dft", "known_error": "In our tests on 54 crystals with direct gaps over 1.2 eV, it missed the refractive index measured below the gap by 3% on average, while Abbe numbers were about a quarter too high, and absorption near the edge was often only half the measured."}, "notes": ["The onsets share the error of HSE06's gap. In our tests on 150 semiconductors to which it gave 1 to 4 eV, HSE06 missed the measured gap by 0.3 eV on average, and was up to about 1 eV too narrow in ionic ones.", "The remaining notes are on the crystal's structure and ground state.", "Without spin–orbit coupling, a narrow gap in r²SCAN+rVV10 of a compound of Sb, Te, Hg or Tl can be too wide as well as too narrow.", "With spin–orbit coupling a gap in r²SCAN+rVV10 is usually too narrow, so it needn't be nearer the real one than the gap without."], "caution": "Some of these results are doubtful; see the notes after them.", "structure": {"cell": {"a": 6.119}, "sites": [["Ga", "3c", 0, 0.5, 0.5], ["Al", "1a", 0, 0, 0], ["Sb", "4e", 0.2507, 0.2507, 0.2507]], "relaxed_in": "r²SCAN+rVV10", "starting_structure": "an ordered model of a disordered alloy, made by putting other elements into a structure from the Materials Project or the Crystallography Open Database and relaxing it with the learned potential PET-OMat"}, "values": {"refractive_index_at_long_wavelengths": 3.55, "electronic_permittivity": 12.6, "refractive_index_at_589_nm": 4.59, "abbe_number": null, "onset_of_direct_absorption_at_1_per_μm_eV": 1.16, "onset_above_band_gap_eV": 0.1, "onset_of_direct_absorption_at_10_per_μm_eV": 2.18, "direct_absorption_at_589_nm_per_μm": 7.4, "efficiency_of_an_ideal_solar_cell_0.5_μm_thick_by_direct_absorption_percent": 28.8}, "ground_state": {"method": "r²SCAN+rVV10", "program": "dft", "energy_above_hull_meV_per_atom": 2, "magnetic_order": "none"}, "notes_on_the_results": {"notes": ["Every transition is moved up by 0.34 eV, which makes the least direct gap 1.10 eV, as in HSE06. The band gap in HSE06 is 1.06 eV, and without phonons nothing is absorbed between the two.", "The transition across r²SCAN+rVV10's least direct gap, at Γ, is allowed: its Kane energy 2|p|²/m is 14.54 eV, as a mean over polarisations. That is summed over the 3 transitions within about 0.03 eV of the lowest.", "Up to 8 eV, the mean ε₂, smoothed, has peaks of 15 at 2.5 eV and 31 at 4.2 eV.", "Light of 589 nm lies above the direct gap, so the index there is the real part of a complex one, which we haven't tested and which can change fast with the wavelength. The index rises by 0.0021 from 656 to 486 nm, for an Abbe number of 1688.0, which doesn't count, since the crystal absorbs at or near those wavelengths.", "Sunlight (AM1.5G) offers 45.1 mA/cm² above the band gap of 1.06 eV, of which a film 500 nm thick on a mirror, with no reflection at its front, absorbs 40.6. With only the radiative loss of a perfect absorber with that gap, a film's efficiency would be 28.8%.", "Spin–orbit coupling, which is left out, narrows the least direct gap by 0.24 eV, and may move the onsets by as much. The absorption at 589 nm could then be much stronger."]}, "run_times": {"this_property": ["HSE06 single point with band energies (8 atoms, 5×5×5 k-mesh, bands at 2 k-points): 36 s on 16 vCPUs (AMD EPYC).", "r²SCAN+rVV10 single point with independent-particle optics, 2 runs (8 atoms, 128 k-points): 12 s (1 k-point for the optics, 14 empty bands) and 88 s (41 empty bands) on 4 vCPUs (AMD EPYC).", "Together these used 16 vCPU-minutes."]}}